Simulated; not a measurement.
{"formula": "LaCu2ZnGa", "space_group": "I-4m2", "property": "optical response and colour of a metal", "method": {"name": "r²SCAN", "program": "dft", "known_error": "In our tests on 21 metals, its reflectance near 633 nm missed the measured one by 4 percentage points in the median, but by 19 to 28 in copper, TiN and AuAl₂, and in an earlier test by 38 in VN."}, "notes": ["The spectrum is that of independent particles, without local fields or spin–orbit coupling. The free electrons' damping isn't calculated, but taken as 0.1 eV. The transitions between bands are smeared by 0.1 eV, and their lifetimes, which would smooth peaks and dips, are left out.", "A reflectance is a flat surface's at normal incidence, and the colour is that of its mirror reflection in daylight. They and ε are means over polarisations. The film is free-standing and has that mean ε, and the sunlight is AM1.5G. The sphere is far smaller than the wavelength, and a value for a range is a mean over photon energy.", "r²SCAN puts the filled d bands of Cu too high, so any transitions from them begin too low, in a true metal by some tenths of an eV. r²SCAN misplaces the f levels of La, so the transitions from or to them are unreliable.", "The lowest plasmon is taken as the first energy at which ε₁ rises through zero with an ε₂ under 2, or under 5 if that zero is sharp. The strongest peak of energy loss can lie far higher. Over 8 eV ε₁ often grazes zero, so the plasmon can be many eV wide, and another zero could have counted. Its energy hasn't been tested against measurement."], "structure": {"cell": {"a": 4.217, "c": 10.258}, "sites": [["La", "2a", 0, 0, 0], ["Cu", "4e", 0, 0, 0.3796], ["Zn", "2c", 0, 0.5, 0.25], ["Ga", "2d", 0, 0.5, 0.75]], "relaxed_in": "r²SCAN", "starting_structure": "a calculated one from the Alexandria database"}, "values": {"unscreened_plasma_energy_of_free_electrons_eV": 4.83, "least_unscreened_plasma_energy_over_polarisations_eV": 3.98, "polarisation_of_plasmon_and_onset": "across c", "lowest_plasmon_eV": 12.76, "interband_onset_eV": null, "reflectance_percent": {"450 nm": 52, "550 nm": 61, "633 nm": 66, "650 nm": 66}, "permittivity_at_633_nm": {"ε1": -10, "ε2": 16}, "interband_ε2": {"0.5 eV": 96, "0.75 eV": 66, "1 eV": 40, "1.25 eV": 31, "1.5 eV": 22, "2 eV": 15, "3 eV": 8.4, "5 eV": 6.8}, "plasmonic_quality_−ε1/ε2_at_633_nm": 0.62, "colour_CIELAB": {"L*": 83, "a*": 2, "b*": 8, "C*": 8}, "sunlight_absorbed_by_an_opaque_piece_percent": 32, "daylight_through_a_10_nm_film_percent": 33, "width_of_hyperbolic_range_eV": 0.0, "absorption_of_a_small_sphere_in_water_um2_per_um3": {"400 to 700 nm": 24, "700 to 1350 nm": 4.1}, "mean_interband_ε2_from_800_to_2500_nm": 48}, "ground_state": {"method": "r²SCAN", "program": "dft", "energy_above_hull_meV_per_atom": 61, "magnetic_order": "none"}, "notes_on_the_results": {"notes": ["The free electrons' plasma energy is 4.83 eV (5.2 across c and 4.0 along c). The plasmon is given for light polarised across c, where the crystal conducts best. That polarisation's ε₁ first rises through zero at 3.31 eV, but with an ε₂ of 7.3 that is too damped to count as a plasmon. The lowest zero that is sharp, or has little loss, is the plasmon at 12.76 eV.", "Up to 8 eV, the mean ε₂ of the transitions between bands has local peaks of 9.0 at 4.2 eV and 4.0 at 7.4 eV. For light polarised across c, the ε₂ of the transitions between bands is already over 1 at 0.3 eV, the lowest energy that is looked at, so no onset is given. A clear window, in which it stays under 1 just above the plasmon, is looked for only where the plasmon lies under 5 eV.", "The absorption of a small sphere of it in water has no strong, clear peak between 0.5 and 5 eV, but rises to 75 μm² per μm³ by 5 eV. The sphere's plasmon needs ε₁ near −3.5 and a small ε₂.", "From 4.17 eV to 4.43 eV, ε₁ is negative for one polarisation and positive for another, and that is the widest of several such stretches. But to count as hyperbolic it has to be larger in size than ε₂ in both, and no such range is 0.05 eV wide. Within that stretch it comes nearest at 4.32 eV, where ε is −2.2 + 9.7i across c and 0.36 + 7.7i along c."]}, "run_times": {"this_property": ["r²SCAN single point with independent-particle optics (5 atoms, 600 k-points, 79 bands, k·p interpolation between the k-points): 61 s on 4 vCPUs (AMD EPYC)."]}}